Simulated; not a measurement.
{"formula": "Mo3MnB4", "space_group": "Pm", "property": "plasma frequency and Fermi velocity", "method": {"name": "r²SCAN", "program": "The DFT code and BoltzTraP2 26.3.1", "known_error": "In our tests on 28 metals, its plasma frequencies missed the measured ones by 13% in the median and were mostly too high, most of all in the magnets Fe and FeSn, at 1.7 and 2.6 times the measured."}, "notes": ["BoltzTraP2 interpolated the bands from 2702 irreducible k-points. The sums over the Fermi surface are at 300 K, without spin–orbit coupling. The plasma frequency is Drude's, unscreened. All electrons are taken to have one mean free path λ, which isn't calculated. Correlations that make electrons heavier are left out.", "These are the figures of the magnetic order that is given, and can change much with that order.", "The remaining notes are on the crystal's structure and ground state.", "r²SCAN can give a metal moments that are too large, or that the real one lacks, and can choose the wrong order."], "caution": "The crystal's structure or ground state is in some doubt; see the notes after the results.", "values": {"plasma_frequency_eV": 2.6, "rms_fermi_velocity_1e5_m_per_s": 2.72, "resistivity_times_mean_free_path_1e-16_ohm_m2": 21.2, "lowest_plasma_frequency_eV": 2.34, "highest_plasma_frequency_eV": 2.87, "resistivity_times_mean_free_path_along_best_axis_1e-16_ohm_m2": 17.7, "resistivity_times_mean_free_path_along_worst_axis_1e-16_ohm_m2": 24.4}, "structure": {"cell": {"a": 4.444, "b": 3.046, "c": 6.332, "beta": 110.67}, "sites": [["Mo", "1a", 0, 0, 0], ["Mo", "1a", -0.0019, 0, 0.4956], ["Mo", "1b", 0.4239, 0.5, 0.8531], ["Mn", "1b", 0.4232, 0.5, 0.3526], ["B", "1a", 0.5832, 0, 0.1479], ["B", "1a", 0.5854, 0, 0.6385], ["B", "1b", 0.8266, 0.5, 0.2072], ["B", "1b", 0.8291, 0.5, 0.7019]], "relaxed_in": "r²SCAN", "starting_structure": "a calculated one from the Materials Project"}, "ground_state": {"method": "r²SCAN", "program": "dft", "energy_above_hull_meV_per_atom": 31, "magnetic_order": "antiferromagnetic"}, "notes_on_the_results": {"notes": ["The plasma frequency is 2.87 eV along a, 2.58 along b and 2.34 normal to the ab plane, with a root mean square of 2.60. On their own k-mesh, these sums have 0.35 states per eV and atom at the Fermi level.", "The resistivity times λ is 17.7 × 10⁻¹⁶ Ω m² at 3° from a, 22.6 along b and 24.4 at 3° from the normal to the ab plane, with a harmonic mean of 21.2.", "The remaining notes are on the crystal's structure and ground state.", "Another structure of this formula, one built by analogy with a form of W₃MnB₄, in space group Pmm2, lies 20 meV per atom below the crystal."]}, "run_times": {"this_property": ["r²SCAN single point with band energies, 11 runs (16 atoms, 616 k-points, spin-polarised): from 27 s (bands at 150 k-points) to 84 s (bands at 489 k-points) on 16 vCPUs, summing to 12 min.", "BoltzTraP2, band interpolation and Boltzmann transport, 4 runs (16 atoms): from 4 s (12 bands, 150 irreducible k-points) to 38 s (12 bands, 2,702 irreducible k-points) on 4 vCPUs (AMD EPYC), summing to 54 s.", "Together these used 3.1 vCPU-hours."]}}